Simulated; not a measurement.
{"formula": "NiAuSb2", "space_group": "P-3m1", "property": "electric field gradients and quadrupole couplings", "method": {"name": "r²SCAN", "program": "our DFT code", "known_error": "These runs use's own PAW data, which differ from the ground state's."}, "notes": ["The gradients are for atoms at rest. Vzz is the tensor's principal value of largest size. A coupling is the size of eQVzz/h, for the isotope's tabulated quadrupole moment Q (Stone, IAEA, INDC(NDS)-0833, 2021).", "Spin–orbit coupling is left out, which can move the gradients at and beside Au and Sb. In our tests it moved some heavy elements' by next to nothing, and Bi's in Bi₂Se₃ by over half."], "caution": "Some of these results are doubtful; see the notes after them.", "structure": {"cell": {"a": 4.171, "c": 5.407}, "sites": [["Ni", "1a", 0, 0, 0], ["Au", "1b", 0, 0, 0.5], ["Sb", "2d", "1/3", "2/3", 0.2036]], "relaxed_in": "r²SCAN", "starting_structure": "a calculated one, made by putting other elements into a structure from the Materials Project or the Crystallography Open Database and relaxing it with the learned potential PET-OMat"}, "values": {"sites": {"Ni": {"Vzz_1e21_V_per_m2": -2.03, "asymmetry": 0.0, "isotope": "61Ni", "quadrupole_coupling_size_MHz": 7.94, "highest_NQR_line_MHz": 3.97}, "Au": {"Vzz_1e21_V_per_m2": -16.0, "asymmetry": 0.0, "Vzz_axis": "along c (towards a neighbouring Ni)", "isotope": "197Au", "quadrupole_coupling_size_MHz": 211, "highest_NQR_line_MHz": 106}, "Sb": {"Vzz_1e21_V_per_m2": 3.95, "asymmetry": 0.0, "isotope": "121Sb", "quadrupole_coupling_size_MHz": 51.9, "highest_NQR_line_MHz": 15.6}}}, "ground_state": {"method": "r²SCAN", "program": "our DFT code", "energy_above_hull_meV_per_atom": 12, "magnetic_order": "none"}, "notes_on_the_results": {"notes": ["By Löwdin's projections in our DFT code, Au's d orbitals hold 9.66 electrons, and dxy + dx²−y² − (dxz + dyz)/2 − dz² is +0.02, with z along the axis of Vzz. These counts move charge from anions to cations, so they compare only between sites with like neighbours, and to about 0.03 electron. A positive imbalance makes Vzz more positive, but uneven p orbitals, which aren't counted, often outweigh it.", "The gradient at Au is less sure than the known error says. Those of linear gold(I) were 11 to 38% too small, and those of square-planar gold(III) up to 1.9 mm/s off, most of all where the measured one is near zero.", "The gradient at Ni is less sure than the known error says. In our repeats of gradients over 0.3 × 10²¹ V/m² that passed our other checks, our DFT code's and VASP's sizes differed by over a quarter at 17 of 48 sites of Ni, against 4% of the sites of most other elements.", "At Ni and Sb, a coarser mesh of k-points may change the gradient by up to a quarter, or by 0.04 × 10²¹ V/m² where it is small."]}, "run_times": {"this_property": ["Our DFT code, r²SCAN single point with electric field gradients (4 atoms, 13,122 k-points): 3.6 min on 4 vCPUs (Intel Xeon).", "Our DFT code, r²SCAN single point with electric field gradients on a coarser k-mesh as a check (4 atoms, 6,000 k-points): 64 s on 4 vCPUs (Intel Xeon).", "Our DFT code, r²SCAN single point (4 atoms, 2,916 k-points): 26 s on 4 vCPUs (AMD EPYC).", "Together these used 20 vCPU-minutes."]}}